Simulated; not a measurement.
{"formula": "NaZnUN3", "space_group": "P2_1/m", "property": "orbital make-up of the electronic states", "method": {"name": "r²SCAN, with Löwdin's projections of the states", "program": "our DFT code", "known_error": "In our tests on 61 crystals, our DFT code and VASP agreed within 0.05 eV on a centre and 1 point on a share nine times in ten, but another choice of orbitals often changes a share by 10 to 60% of itself, and typically moves a centre by 0.1 eV, or by 0.3 for an early metal's d and 0.7 for a metal's p."}, "notes": ["Our DFT code projects the states on free atoms' orbitals, made orthogonal by Löwdin's method, and our own script averages over energy, so counts and shares are approximate.", "A shell's centre is the mean energy of the middle 80% of its filled states, over all its element's atoms, and its marks are the means around their 10% and 90% points. Its count includes its share of the bonds, so a formally empty shell has one too.", "What a shell has below the lowest energy that is counted, as in the 2s bands of N, O and F, is left out, so its count can be short.", "In our tests against measurement (in arXiv:1505.05245 and arXiv:2007.11150), r²SCAN put the d states of Zn and Cd 1.6 to 3.2 eV too high.", "Energies are from the valence-band top, and states are counted down to −12 eV, or −17 for Zn 3d. A shell may have gaps between its marks, so its centre is a mean and needn't be a level. Weight in a distant band can pull a mark far out, and the centre too.", "In reality the 5f states of U are much changed by spin–orbit coupling and by correlation, which are left out, so their figures are only a rough guide.", "The shares of the highest filled and the lowest empty state are means over any states that are degenerate with them. Those within 0.3 eV can differ, since a flatter band nearby can outweigh that state.", "The rest of the states lies in shells that aren't named, such as most elements' outer s, or in no orbital, as between the atoms. Most metals' empty p shells aren't projected on, so their neighbours' counts and shares take in part of that weight.", "The d shell of U is wide enough to take in part of the neighbours' states, so its weight in the filled states can be too high.", "The remaining notes are on the crystal's structure and ground state.", "One of its competing phases is an azide, and r²SCAN makes azides too stable beside N₂. So an azide can seem stable though the real one would release energy by giving off N₂.", "In our tests against measurement, r²SCAN bound U₂N₃ too strongly, by 0.12 to 0.15 eV per atom, though it had UN's formation energy right.", "The gap in r²SCAN is typically 20 to 30% too narrow, by our tests.", "With spin–orbit coupling a gap in r²SCAN is usually too narrow, so it needn't be nearer the real one than the gap without."], "values": {"filled_shells": {"Zn 3d": {"electrons_per_atom": 9.9, "centre_eV": -6.33, "lower_mark_eV": -6.7, "upper_mark_eV": -5.3}, "U 6d": {"electrons_per_atom": 2.0, "centre_eV": -3.33, "lower_mark_eV": -5.7, "upper_mark_eV": -1.4}, "U 5f": {"electrons_per_atom": 2.6, "centre_eV": -1.69, "lower_mark_eV": -3.6, "upper_mark_eV": -0.8}, "N 2p": {"electrons_per_atom": 4.0, "centre_eV": -2.3, "lower_mark_eV": -4.7, "upper_mark_eV": -0.8}}, "shares_within_0.3_eV_of_the_valence_band_top_percent": {"N 2p": 72, "U 5f": 12, "Zn 3d": 7, "U 6d": 2, "the rest": 7}, "shares_within_0.3_eV_of_the_conduction_band_bottom_percent": {"U 5f": 95, "N 2p": 2, "U 6d": 1, "the rest": 2}, "shares_of_the_highest_filled_state_percent": {"N 2p": 77, "U 5f": 10, "Zn 3d": 6, "the rest": 6}, "shares_of_the_lowest_empty_state_percent": {"U 5f": 95, "N 2p": 1, "the rest": 3}}, "structure": {"cell": {"a": 5.914, "b": 3.532, "c": 8.237, "beta": 100.84}, "sites": [["Na", "2e", 0.1178, 0.25, 0.1816], ["Zn", "2e", 0.8199, 0.25, 0.4635], ["U", "2e", 0.3814, 0.25, 0.8198], ["N", "2e", 0.0567, 0.25, 0.6633], ["N", "2e", 0.5256, 0.25, 0.3057], ["N", "2e", 0.6881, 0.25, 0.0203]], "relaxed_in": "r²SCAN", "starting_structure": "a calculated one from the Alexandria database"}, "ground_state": {"method": "r²SCAN", "program": "our DFT code", "energy_above_hull_meV_per_atom": 40, "magnetic_order": "none"}, "run_times": {"this_property": ["Our DFT code, r²SCAN single point with density of states (12 atoms, 105 k-points, 1,120-point k-mesh for the density of states): 35 s on 16 vCPUs (Intel Xeon)."]}}